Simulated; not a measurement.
{"formula": "Yb5Ni4Ge10", "space_group": "P4/mbm", "property": "relaxed structure and formation energy", "method": {"name": "r²SCAN", "program": "our DFT code", "known_error": "On alloys and other crystals with few anions or none in our tests, it missed measured formation enthalpies by 0.05 eV per atom and volumes by 1.5% on average. Its competing phases and elements may have used any of our builds. Put on one zero, their energies agreed within 0.13 meV per atom in nine of ten, but about one magnetic run in fifty ended in another state."}, "notes": ["A learned potential took the relaxation's first steps, and DFT finished it. No distortion of lower symmetry was looked for, except any that an order of spins or orbitals brings, so the crystal may be unstable against one.", "The hull is built from a list of measured and predicted phases of these elements, in the same method. Most of those were relaxed by a learned potential and then loosely by DFT, which in a few left the potential's cell as it was.", "In our tests the cohesive energies of 22 transition metals missed by 0.4 eV per atom on average, and a compound carries its elements' errors in proportion.", "The states at the Fermi level are averaged over about 0.1 eV.", "A label such as Yb1 counts that element's sites, in the structure's order.", "The formation energy is relative to fcc Yb, ferromagnetic fcc Ni and diamond Ge.", "Our list of phases has no other structure of this formula, so none was compared.", "r²SCAN binds trivalent Yb too weakly, by about 0.6 eV for each Yb atom beyond its usual error, and divalent YbCl₂ by 0.4, in our tests against measurement. It also puts Yb's filled 4f levels too high, which narrows the gap of a compound of divalent Yb or closes it."], "values": {"formation_energy_eV_per_atom": -0.621, "energy_above_hull_meV_per_atom": 23, "cohesive_energy_eV_per_atom": 4.17, "band_gap_eV": 0.0, "states_at_fermi_level_per_eV_per_atom": 0.74, "unenhanced_sommerfeld_coefficient_mJ_per_K2_per_mol_of_atoms": 1.75, "density_g_per_cm3": 9.01, "volume_Å3_per_atom": 17.71, "magnetic_order": "none", "formation_energy_with_spin_orbit_eV_per_atom": -0.635, "band_gap_with_spin_orbit_eV": 0.0, "states_at_fermi_level_with_spin_orbit_per_eV_per_atom": null, "dimensions_of_bonding": 3, "is_polar": false, "nearest_neighbours_Å": {"Ni–Ge": 2.34, "Yb–Ge": 2.87}, "neighbours": {"Yb1": "12 Ge (8 at 2.96 and 4 at 3.22 Å) and 4 Ni at 3.11 Å", "Yb2": "10 Ge (4 at 3.12, 2 at 3.19 and 4 at 3.24 Å) and 4 Ni at 3.29 Å", "Yb3": "8 Ge (2 at 2.87, 4 at 2.98 and 2 at 3.01 Å) and 4 Ni at 3.01 Å", "Ni": "5 Ge at 2.34 to 2.48 Å and 5 Yb (2 at 3.01, 1 at 3.11 and 2 at 3.29 Å)", "Ge1": "2 Ni at 2.44 Å, 1 Ge at 2.47 Å and 6 Yb (2 at 2.87 and 4 at 3.12 Å)", "Ge2": "2 Ni at 2.37 and 2.48 Å, 1 Ge at 2.59 Å and 5 Yb (2 at 2.98, 1 at 3.22 and 2 at 3.24 Å) [2 more Ge at 2.91 Å]", "Ge3": "2 Ni at 2.34 Å (126° apart), 4 Ge (2 at 2.91 and 2 at 2.96 Å) and 4 Yb (2 at 2.96, 1 at 3.01 and 1 at 3.19 Å)"}, "shortest_distances_of_other_pairs_Å": {"Yb–Yb": 3.76}, "lowest_mixture_of_other_formulas": [{"formula": "YbNiGe2", "space_group": "Cmcm", "share_of_atoms": 0.772, "formation_energy_eV_per_atom": -0.655, "structure_is_by_analogy": true}, {"formula": "Yb3Ge5", "space_group": "P-62m", "share_of_atoms": 0.14, "formation_energy_eV_per_atom": -0.66, "structure_is_from": "the Materials Project"}, {"formula": "YbNiGe3", "space_group": "Cmmm", "share_of_atoms": 0.088, "formation_energy_eV_per_atom": -0.527, "structure_is_by_analogy": true}], "energy_above_that_mixture_meV_per_atom": 23}, "structure": {"cell": {"a": 12.684, "c": 4.184}, "sites": [["Yb", "2a", 0, 0, 0], ["Yb", "4h", 0.1093, 0.6093, 0.5], ["Yb", "4h", 0.3212, 0.8212, 0.5], ["Ni", "8i", 0.0267, 0.2438, 0], ["Ge", "4g", 0.4311, 0.9311, 0], ["Ge", "8i", 0.1549, 0.7993, 0], ["Ge", "8j", 0.0004, 0.1648, 0.5]], "relaxed_in": "r²SCAN", "before_relaxation": {"source": "a calculated one from the Materials Project", "space_group": "P4/mbm", "cell": {"a": 12.84, "c": 4.195}, "sites": [["Yb", "2a", 0, 0, 0], ["Yb", "4h", 0.1107, 0.6107, 0.5], ["Yb", "4h", 0.3212, 0.8212, 0.5], ["Ni", "8i", 0.0283, 0.2469, 0], ["Ge", "4g", 0.4335, 0.9335, 0], ["Ge", "8i", 0.1519, 0.8019, 0], ["Ge", "8j", 0.0031, 0.1606, 0.5]]}}, "notes_on_the_results": {"notes": ["The values with spin–orbit coupling rest on a further run, with no atom moved. All the others leave it out. In our tests on six compounds, our DFT code and VASP differed by 0.01 eV per atom on average in the coupling's effect on the formation energy. The states vary steeply with energy near the Fermi level, so their average can be far from the density at that level itself.", "The relaxed crystal is itself among the listed phases, one from the Materials Project, and the Materials Project or the COD lists a sample in its space group.", "This is the lowest state found from 11 collinear starts. With the full k-points, and relaxed only where that promised a gain, this state lies 1.6 meV per magnetic atom below parallel spins. The atoms that count as magnetic here are 2/5 of the Yb."]}, "run_times": {"relaxation_and_ground_state": ["The learned potential PET-OMat, first guess at the structure, which DFT may not use (38 atoms): 8 s on 4 vCPUs (Intel Xeon).", "Our DFT code, r²SCAN single point (38 atoms, 16 k-points, spin-polarised): 2.5 min on 4 vCPUs (Intel Xeon).", "Our DFT code, r²SCAN single point, 18 runs: from 17 s (38 atoms, 81 k-points, light settings) to 9.8 min (76 atoms, 96 k-points, spin-polarised) on 16 vCPUs, summing to 47 min.", "Our DFT code, r²SCAN relaxation (38 atoms, 81 k-points, 6 steps): 65 s on 16 vCPUs (Intel Xeon).", "Our DFT code, r²SCAN single point with band energies (38 atoms, 90 k-points, bands at 64 k-points): 54 s on 16 vCPUs (Intel Xeon).", "Our DFT code, r²SCAN single point with density of states (38 atoms, 32 k-points, 256-point k-mesh for the density of states): 56 s on 16 vCPUs (Intel Xeon).", "Our DFT code, r²SCAN+SOC single point with density of states (38 atoms, 32 k-points, 256-point k-mesh for the density of states): 3.9 min on 16 vCPUs (Intel Xeon).", "Together these used 14 vCPU-hours."]}}